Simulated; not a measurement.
{"formula": "Pb3SnTe4", "space_group": "P4/mmm", "property": "core-level binding energy in X-ray photoemission", "of": {"line": "Pb 4f7/2"}, "method": {"name": "HSE06 without the valence electrons' spin–orbit coupling, with a core electron taken out of one atom in a supercell of 64 atoms, and the valence electrons relaxed (ΔSCF)", "program": "dft", "known_error": "In our tests without moments, this calculation in HSE06 put 15 measured lines of elements past Ti too low by 0.4 to 2.8 eV, so only differences between one element's crystals should be set against measurements."}, "notes": ["The hole leaves the supercell charged. The DFT code adds 0.06 eV for its periodic images, with the electrons' permittivity of 27.9 to 28.4 that it gives in r²SCAN.", "Counted from the valence band's top, an energy tells as much of that top as of the atom's charge, and a spectrum that is counted from the Fermi level would lie higher.", "If the valence band's top is mainly of the p states of Te, spin–orbit coupling would raise it, and the energy with it, by tenths of an eV.", "The sites of Pb are numbered as the structure lists them, and a value without a site is the mean over its atoms.", "The energies are the calculation's own, with no measured line to set their scale. In the supercell, the DFT code's search for a lower state of the electrons was off. Satellites, vibrations and surfaces are left out.", "The remaining notes are on the crystal's structure and ground state.", "Without spin–orbit coupling, the gap in r²SCAN+rVV10 of a compound of Pb, Bi or Po can be far wider than the real one, as it is in PbTe and Bi₂Te₃.", "With spin–orbit coupling a gap in r²SCAN+rVV10 is usually too narrow, so it needn't be nearer the real one than the gap without."], "values": {"binding_energy_from_the_valence_band_top_eV": 136.21, "binding_energy_from_the_valence_band_top_by_site_eV": {"Pb1": 136.23, "Pb2": 136.2}, "counted_from": "the valence band's top"}, "structure": {"cell": {"a": 4.563, "c": 12.904}, "sites": [["Pb", "1a", 0, 0, 0], ["Pb", "2h", 0.5, 0.5, 0.2508], ["Sn", "1b", 0, 0, 0.5], ["Te", "1c", 0.5, 0.5, 0], ["Te", "1d", 0.5, 0.5, 0.5], ["Te", "2g", 0, 0, 0.2534]], "relaxed_in": "r²SCAN+rVV10", "starting_structure": "a calculated one from the Materials Project"}, "ground_state": {"method": "r²SCAN+rVV10", "program": "dft", "energy_above_hull_meV_per_atom": 5, "magnetic_order": "none"}, "notes_on_the_results": {"notes": ["The same calculation in plain r²SCAN gives a mean of 137.50 eV. Part of that difference is the core's own, and alike in all of the element's crystals."]}, "run_times": {"this_property": ["HSE06 single point (8 atoms, 72 k-points): 23 s on 16 vCPUs (AMD EPYC).", "r²SCAN DFPT permittivity and Born charges with their ground state (8 atoms, 128 k-points, 1,024-point k-mesh for the density and further k-points of its own for the field's response): 58 s on 16 vCPUs (AMD EPYC).", "pydefect, image-charge correction: 2 s on 4 vCPUs (AMD EPYC).", "HSE06 ΔSCF core-level binding energy from a ground state and a spin-polarised core-hole run, 2 runs (64 atoms, 9 k-points): 82 min to 1.8 h each on 32 vCPUs (Intel Xeon).", "r²SCAN+rVV10 single point (8 atoms, 72 k-points): 8 s on 4 vCPUs (AMD EPYC).", "r²SCAN single point (8 atoms, 72 k-points): 7 s on 4 vCPUs (AMD EPYC).", "r²SCAN ΔSCF core-level binding energy from a ground state and a spin-polarised core-hole run, 2 runs (64 atoms, 9 k-points): 3.0 to 3.7 min each on 16 vCPUs (AMD EPYC).", "Together these used 102 vCPU-hours."]}}